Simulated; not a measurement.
{"formula": "Mg3NF3", "space_group": "Pm-3m", "property": "band gap", "method": {"name": "HSE06, without phonons or spin–orbit coupling, but for the values that name the coupling", "program": "dft", "known_error": "In our tests on ten ionic halides to which it gave 4 to 6 eV, HSE06 was 1.1 to 2.6 eV narrower than the measured band gap."}, "structure": {"cell": {"a": 4.205}, "sites": [["Mg", "3c", 0, 0.5, 0.5], ["N", "1b", 0.5, 0.5, 0.5], ["F", "3d", 0.5, 0, 0]], "relaxed_in": "r²SCAN", "starting_structure": "a measured one from the Crystallography Open Database"}, "values": {"band_gap_eV": 5.36, "gap_type": "direct", "valence_top_at": "Γ", "conduction_bottom_at": "Γ", "least_direct_gap_eV": 5.36, "band_gap_with_spin_orbit_eV": 5.36}, "ground_state": {"method": "r²SCAN", "program": "dft", "energy_above_hull_meV_per_atom": 0, "band_gap_eV": 4.47, "magnetic_order": "none"}, "notes_on_the_results": {"notes": ["Spin–orbit coupling doesn't change the gap in r²SCAN on this structure, and so is taken not to change HSE06's."]}, "run_times": {"this_property": ["HSE06 single point with band energies (7 atoms, 5×5×5 k-mesh, bands at 2 k-points): 6 s on 16 vCPUs (AMD EPYC).", "r²SCAN+SOC single point with band energies (7 atoms, 128 k-points, with a search for the band edges): 9 s on 16 vCPUs (AMD EPYC).", "Together these used 4.0 vCPU-minutes.", "Of these, the runs added for a study of the band edges with spin–orbit coupling used 2.4 vCPU-minutes."]}}